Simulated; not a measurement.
{"formula": "Sr3TiGe2O9", "space_group": "P-3m1", "property": "lattice thermal conductivity", "of": {"temperature_K": 600}, "method": {"name": "the phonons' Boltzmann equation with three-phonon, four-phonon and isotope scattering, and wave-like tunnelling between branches, on forces from r²SCAN", "program": "The DFT code, phono3py 4.13 and FourPhonon 1.3, with our own scripts for the force constants", "known_error": "In our test of r²SCAN near 300 K on 7 crystals with such strongly damped phonons, it was typically a factor of 1.4 from the measured value, and mostly too low."}, "notes": ["The crystal is taken as perfectly ordered, and any mixing of its elements on one kind of site, as in a solid solution, would usually lower the conductivity, and greatly if their masses differ widely.", "The conductivity is a mean over directions, for the perfect lattice as it is at 0 K, whether or not that survives to this temperature.", "The force constants were fitted to the forces in 84 randomly displaced supercells, with Born charges found by perturbation theory with r²SCAN.", "The strongest bonds set the cubic forces' share, which says little of a loosely held atom.", "The carriers' medians are weighted by the heat that each mode carries, and that of the free path needn't be the product of the other two. These medians follow whichever modes still carry the heat, so more scattering can raise them.", "Branches are counted from the lowest at each wavevector.", "The phonons' mesh has 567 wavevectors, and a listed mode's share of the heat is that of all its equivalent wavevectors together. The modes nearest Γ also stand for the longer waves that the mesh misses, so their shares, and those of the lowest frequencies, depend on the mesh. The four-phonon rates are sampled at random, so the lifetime and share of a mode that is scattered mostly that way can be far off.", "Tunnelling between branches is in the conductivity, and is left out of the shares of the heat and of the medians.", "An element's sites are numbered in the order in which the structure lists them.", "Wavevectors q are in the reciprocal axes of the conventional cell.", "The remaining notes are on the crystal's structure and ground state.", "In a wide-gap oxide of Ti, V, Nb, Ta, Mo or W, the gap in r²SCAN is typically 0 to 15% below the measured edge of absorption, by our tests."], "caution": "Some of these results are doubtful; see the notes after them.", "structure": {"cell": {"a": 5.425, "c": 6.646}, "sites": [["Sr", "1a", 0, 0, 0], ["Sr", "2d", "1/3", "2/3", 0.3303], ["Ti", "1b", 0, 0, 0.5], ["Ge", "2d", "1/3", "2/3", 0.8346], ["O", "3e", 0.5, 0, 0], ["O", "6i", 0.1695, 0.8305, 0.6703]], "relaxed_in": "r²SCAN", "starting_structure": "a calculated one from the Alexandria database"}, "values": {"conductivity_W_per_m_K": 4.5, "conductivity_by_axis_W_per_m_K": {"a": 4.6, "b": 4.6, "c": 4.3}, "isotopically_pure_conductivity_W_per_m_K": 4.5, "conductivity_in_100_nm_grains_W_per_m_K": 4.0, "conductivity_by_axis_within_one_100_nm_grain_W_per_m_K": {"a": 4.0, "b": 4.0, "c": 3.8}, "frequency_below_which_heat_is_carried_in_100_nm_grains_cm-1": {"50%": 128, "90%": 360}, "percent_of_heat_by_the_lowest_three_branches_in_100_nm_grains": 47, "lattice_thermal_diffusivity_mm2_per_s": 1.3, "isochoric_heat_capacity_MJ_per_m3_K": 3.43, "heat_carriers": {"median_free_path_nm": 5.2, "median_speed_km_per_s": 3.8, "median_lifetime_ps": 1.7, "percent_of_heat_capacity_that_carries_half_the_heat": 1.6}, "frequency_below_which_heat_is_carried_cm-1": {"50%": 105, "90%": 349}, "percent_of_heat_by_frequency_cm-1": {"0 to 50": 9, "50 to 100": 38, "100 to 150": 14, "150 to 200": 11, "200 to 250": 9, "250 to 300": 5, "300 to 350": 4, "350 to 400": 5, "over 400": 5}, "percent_of_heat_by_branch": {"1": 16, "2": 19, "3": 21, "4": 1, "5": 2, "6": 1, "7 to 45": 41}, "modes_that_carry_the_most_heat": [{"branch": 3, "at": "q = (1/9, 0, 0)", "equivalent_wavevectors": 6, "frequency_cm-1": 62, "speed_km_per_s": 7.6, "lifetime_ps": 9.2, "percent_of_heat": 7.6}, {"branch": 2, "at": "q = (1/9, 0, 0)", "equivalent_wavevectors": 6, "frequency_cm-1": 36, "speed_km_per_s": 4.5, "lifetime_ps": 12, "percent_of_heat": 3.6}, {"branch": 3, "at": "q = (0, 0, 1/7)", "equivalent_wavevectors": 2, "frequency_cm-1": 58, "speed_km_per_s": 7.9, "lifetime_ps": 11, "percent_of_heat": 3.2}, {"branch": 3, "at": "q = (1/9, 0, 1/7)", "equivalent_wavevectors": 6, "frequency_cm-1": 83, "speed_km_per_s": 7.2, "lifetime_ps": 4.9, "percent_of_heat": 3.1}, {"branch": 1, "at": "q = (1/9, 0, 0)", "equivalent_wavevectors": 6, "frequency_cm-1": 34, "speed_km_per_s": 4.2, "lifetime_ps": 10, "percent_of_heat": 2.6}, {"branch": 3, "at": "q = (0, 1/9, 1/7)", "equivalent_wavevectors": 6, "frequency_cm-1": 78, "speed_km_per_s": 6.7, "lifetime_ps": 4.4, "percent_of_heat": 2.4}, {"branch": 2, "at": "q = (0, 1/9, 1/7)", "equivalent_wavevectors": 6, "frequency_cm-1": 51, "speed_km_per_s": 4.4, "lifetime_ps": 9.3, "percent_of_heat": 2.2}, {"branch": 1, "at": "q = (0, 1/9, 1/7)", "equivalent_wavevectors": 6, "frequency_cm-1": 51, "speed_km_per_s": 4.4, "lifetime_ps": 9.2, "percent_of_heat": 2.2}], "heat_capacity_weighted_anharmonic_linewidth_percent_of_frequency": 5.9, "cubic_forces_at_classical_thermal_displacements_percent_of_harmonic": 19, "four_phonon_percent_of_heat_carrying_phonons_scattering": 16, "tunnelling_percent_of_conductivity": 27}, "ground_state": {"method": "r²SCAN", "program": "dft", "energy_above_hull_meV_per_atom": 31, "magnetic_order": "none"}, "notes_on_the_results": {"notes": ["The conductivity would be 16% higher without four-phonon scattering, and unchanged in the relaxation-time approximation.", "Our own correction for the longest sound waves, which phono3py's mesh samples poorly, gives 9% of the conductivity.", "The grains' walls are taken to scatter every phonon. The conductivity in grains includes 1.2 W/(m K) of tunnelling, which was calculated again with the walls' scattering added to the modes' widths. The values by axis within one grain include tunnelling.", "Tunnelling isn't calculated again for the mean values without four-phonon scattering and with one isotope of each element, but is held at 1.2 W/(m K).", "By the fitted force constants, the lowest optical mode at Γ is 133 cm⁻¹, moving the atoms mostly along c, with 93% of its kinetic energy on Sr (63% on Sr1 and 30% on Sr2); and the lowest mode of the waves that double the cell, at A, is 75 cm⁻¹, moving the atoms mostly perpendicular to c, with 100% of its kinetic energy on O (57% on O2 and 43% on O1). A mode can be low because its atoms are heavy, so these shares needn't show which atom is held most loosely.", "At 600 K its phonons are strongly damped. Heat then also shifts their frequencies, which is left out, and can change the value by a third or more.", "A separate calculation of its harmonic spectrum, by frozen waves, found no imaginary mode at its own wavevectors."]}, "run_times": {"this_property": ["Drawing of randomly displaced supercells: 2 s on 4 vCPUs (AMD EPYC).", "r²SCAN single point, 38 runs: from 15 s (45 atoms, 2×2×2 k-mesh) to 32 s (45 atoms, 12 k-points) on 4 vCPUs (AMD EPYC), summing to 15 min.", "r²SCAN single point, 50 runs: from 5 s (60 atoms, 2×2×2 k-mesh) to 20 s (75 atoms, 2×2×2 k-mesh) on 16 vCPUs, summing to 9.0 min.", "r²SCAN DFPT permittivity and Born charges with their ground state (15 atoms, 72 k-points, further k-points of its own for the field's response): 16 s on 16 vCPUs (AMD EPYC).", "phono3py and FourPhonon, phonon Boltzmann transport with three-phonon scattering and randomly sampled four-phonon processes, after a fit of force constants to given forces (15 atoms, 567 three-phonon q-points): 4.4 min on 16 vCPUs (AMD EPYC).", "Together these used 4.7 vCPU-hours."]}}